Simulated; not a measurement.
{"formula": "HfSbH", "space_group": "P-6m2", "property": "relaxed structure and formation energy", "method": {"name": "r²SCAN", "program": "dft", "known_error": "On compounds other than oxides and halides in our tests, it missed measured formation enthalpies by 0.06 eV per atom and volumes by 1.6% on average. Its competing phases and elements may have used any of our builds. Put on one zero, their energies agreed within 0.13 meV per atom in nine of ten, but about one magnetic run in fifty ended in another state."}, "notes": ["A learned potential took the relaxation's first steps, and DFT finished it. No distortion of lower symmetry was looked for, except any that an order of spins or orbitals brings, so the crystal may be unstable against one.", "The hull is built from a list of measured and predicted phases of these elements, in the same method. Most of those were relaxed by a learned potential and then loosely by DFT, which in a few left the potential's cell as it was.", "In our tests the cohesive energies of 22 transition metals missed by 0.4 eV per atom on average, and a compound carries its elements' errors in proportion.", "The formation energy leaves out zero-point energy, which matters with so much hydrogen.", "The formation energy is relative to hcp Hf, rhombohedral Sb and H₂ molecules.", "Our list of phases has no other structure of this formula, so none was compared.", "With spin–orbit coupling a gap in r²SCAN is usually too narrow, so it needn't be nearer the real one than the gap without."], "caution": "Some of these results are doubtful; see the notes after them.", "values": {"formation_energy_eV_per_atom": -0.596, "energy_above_hull_meV_per_atom": 0, "cohesive_energy_eV_per_atom": 4.34, "band_gap_eV": 0.11, "gap_is_direct": true, "least_direct_gap_eV": 0.11, "density_g_per_cm3": 10.45, "volume_Å3_per_atom": 15.96, "magnetic_order": "none", "formation_energy_with_spin_orbit_eV_per_atom": -0.596, "band_gap_with_spin_orbit_eV": 0.0, "states_at_fermi_level_with_spin_orbit_per_eV_per_atom": 0.003, "dimensions_of_bonding": 3, "is_polar": false, "nearest_neighbours_Å": {"Hf–H": 2.17, "Hf–Sb": 2.92}, "neighbours": {"Hf": "3 H at 2.17 Å and 6 Sb at 2.92 Å [HfH₃ trigonal plane]", "Sb": "6 Hf at 2.92 Å", "H": "3 Hf at 2.17 Å [HHf₃ trigonal plane]"}, "shortest_distances_of_other_pairs_Å": {"Hf–Hf": 3.75, "Sb–Sb": 3.75}, "lowest_mixture_of_other_formulas": [{"formula": "Hf2Sb2H", "space_group": "C2/m", "share_of_atoms": 0.556, "formation_energy_eV_per_atom": -0.605, "structure_is_from": "Alexandria"}, {"formula": "HfH2", "space_group": "I4/mmm", "share_of_atoms": 0.333, "formation_energy_eV_per_atom": -0.534, "structure_is_from": "the Materials Project"}, {"formula": "Sb", "share_of_atoms": 0.111}], "energy_above_that_mixture_meV_per_atom": -82}, "structure": {"cell": {"a": 3.75, "c": 3.932}, "sites": [["Hf", "1a", 0, 0, 0], ["Sb", "1d", "1/3", "2/3", 0.5], ["H", "1e", "2/3", "1/3", 0]], "relaxed_in": "r²SCAN", "before_relaxation": {"source": "a calculated one from the Open Quantum Materials Database", "space_group": "P-6m2", "cell": {"a": 3.742, "c": 3.946}, "sites": [["Hf", "1a", 0, 0, 0], ["Sb", "1d", "1/3", "2/3", 0.5], ["H", "1e", "2/3", "1/3", 0]]}}, "notes_on_the_results": {"notes": ["The values with spin–orbit coupling rest on a further run, with no atom moved. All the others leave it out. The states at the Fermi level that it has with the coupling are averaged over about 0.1 eV, and the mesh of k-points doesn't resolve so few.", "With a gap as narrow as this crystal's, r²SCAN can put the wrong valley lowest, as it does in Ge.", "Through its 3 H, Hf shares corners with 6 Hf (Hf–H–Hf 120°). That count leaves out Sb.", "The relaxed crystal is itself among the listed phases, one from OQMD.", "No moments survive from a start with parallel spins.", "The band gap is direct, at A.", "With spin–orbit coupling it has no gap, as the valence and conduction bands touch.", "In r²SCAN, a gap as narrow as this crystal's is often half the real one, or less."]}, "run_times": {"relaxation_and_ground_state": ["The learned potential PET-MAD, first guess at the structure, which DFT may not use (3 atoms): 15 s on 4 vCPUs (AMD EPYC).", "r²SCAN single point, 5 runs (3 atoms): from 2 s (7×7×7 k-mesh, light settings) to 8 s (10×10×10 k-mesh) on 4 vCPUs (Intel Xeon), summing to 18 s.", "r²SCAN relaxation (3 atoms, 448 k-points, 5 steps): 11 s on 4 vCPUs (Intel Xeon Platinum 8259CL).", "r²SCAN single point with band energies, 4 runs (3 atoms, 8×8×8 k-mesh): from 2 s (bands at 3 k-points) to 15 s (bands at 200 k-points) on 4 vCPUs, summing to 25 s.", "r²SCAN+SOC single point with band energies (3 atoms, 7×7×7 k-mesh, bands at 7 k-points): 6 s on 4 vCPUs (Intel Xeon Platinum 8375C).", "r²SCAN+SOC single point with density of states (3 atoms, 15×15×15 k-mesh): 91 s on 4 vCPUs (Intel Xeon).", "Together these used 11 vCPU-minutes."]}}